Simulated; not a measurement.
{"formula": "Na3Bi2PuTe6", "space_group": "C2/m", "property": "relaxed structure and formation energy", "method": {"name": "r²SCAN+rVV10", "program": "dft", "known_error": "On compounds of Pa to Cm in our tests, with or without rVV10, it missed over 50 measured formation enthalpies by 0.07 to 0.08 eV per atom and 147 volumes by 2.2% on average."}, "notes": ["A learned potential took the relaxation's first steps, and DFT finished it. No distortion of lower symmetry was looked for, except any that an order of spins or orbitals brings, so the crystal may be unstable against one.", "The values with spin–orbit coupling rest on a further run, with no atom moved and the spins started along c. All the others leave it out. With Pa to Cm we haven't tested the coupling's effect on the formation energy against measurement, and it can differ much between functionals and between programs.", "The hull is built from a list of measured and predicted phases of these elements, in the same method. Most of those were relaxed by a learned potential and then loosely by DFT, which in a few left the potential's cell as it was.", "In our tests the cohesive energies of Th to Cm missed by up to 1 eV per atom.", "Without spin–orbit coupling, which lowers free atoms of Tl, Pb, Bi and Po, the cohesive energy is too high.", "The density takes Pu's mass number as 244.", "A label such as Na1 counts that element's sites, in the structure's order.", "The formation energy is relative to bcc Na, rhombohedral Bi, distorted δ-Pu (not its usual form, antiferromagnetic in r²SCAN+rVV10, unlike the real metal) and trigonal Te.", "Our list of phases has no other structure of this formula, so none was compared.", "A partly filled 5f shell has several states in r²SCAN, and a calculation can end in one that is up to 0.1 eV per atom above the lowest, with another gap and another ranking of the magnetic orders.", "The moments on plutonium are the spins alone, without the orbital moment, which opposes the spin and is usually as large or larger. The real moments on plutonium, and their order, may be quite different, or they may vanish. With five 5f electrons plutonium's real moment is about 1 μB at most, and with six it is zero, so a larger spin here doesn't mean a larger real moment.", "Plutonium has no stable isotope, so this crystal is radioactive.", "With moments on an open 5f shell, the gap in r²SCAN+rVV10 was typically one to two thirds of HSE06's in our tests, both without spin–orbit coupling, which may narrow them.", "With spin–orbit coupling a gap in r²SCAN+rVV10 is usually too narrow, so it needn't be nearer the real one than the gap without.", "r²SCAN+rVV10 can choose the wrong magnetic order, or give one to a crystal that really has none."], "caution": "Some of these results are doubtful; see the notes after them.", "values": {"formation_energy_eV_per_atom": -0.88, "energy_above_hull_meV_per_atom": 3, "cohesive_energy_eV_per_atom": 3.15, "band_gap_eV": 0.91, "gap_is_direct": false, "least_direct_gap_eV": 0.95, "density_g_per_cm3": 6.39, "volume_Å3_per_atom": 32.39, "magnetic_order": "ferromagnetic", "kind_of_order_is_decided_in_this_method": false, "net_moment_μB_per_formula_unit": 5.0, "formation_energy_with_spin_orbit_eV_per_atom": -0.827, "band_gap_with_spin_orbit_eV": 0.71, "dimensions_of_bonding": 3, "is_polar": false, "nearest_neighbours_Å": {"Bi–Te": 3.14, "Pu–Te": 3.15, "Na–Te": 3.2}, "neighbours": {"Na1": "6 Te (2 at 3.20 and 4 at 3.24 Å) [NaTe₆ octahedron]", "Na2": "6 Te (2 at 3.20, 2 at 3.24 and 2 at 3.26 Å) [NaTe₆ octahedron, angles 87 to 94°]", "Bi": "6 Te (4 at 3.14 and 2 at 3.15 Å) [BiTe₆ octahedron]", "Pu": "6 Te (4 at 3.15 and 2 at 3.17 Å) [PuTe₆ octahedron]", "Te1": "2 Bi at 3.15 Å, 1 Pu at 3.17 Å and 3 Na (1 at 3.20 and 2 at 3.26 Å)", "Te2": "2 Bi at 3.14 Å, 1 Pu at 3.15 Å and 3 Na (1 at 3.20 and 2 at 3.24 Å)"}, "lowest_mixture_of_other_formulas": [{"formula": "NaBiTe2", "space_group": "R-3m", "share_of_atoms": 0.667, "formation_energy_eV_per_atom": -0.643, "structure_is_from": "the Materials Project"}, {"formula": "NaPuTe2", "space_group": "R-3m", "share_of_atoms": 0.333, "formation_energy_eV_per_atom": -1.364, "structure_is_from": "Alexandria"}], "energy_above_that_mixture_meV_per_atom": 3}, "structure": {"cell": {"a": 7.74, "b": 13.431, "c": 7.911, "beta": 109.06}, "sites": [["Na", "2a", 0, 0, 0], ["Na", "4g", 0, 0.3296, 0], ["Bi", "4h", 0, 0.1663, 0.5], ["Pu", "2d", 0, 0.5, 0.5], ["Te", "4i", 0.2457, 0, 0.7437], ["Te", "8j", 0.2464, 0.3326, 0.7391]], "relaxed_in": "r²SCAN+rVV10", "before_relaxation": {"source": "a calculated one from the Alexandria database", "space_group": "C2/m", "cell": {"a": 7.802, "b": 13.531, "c": 8.054, "beta": 108.82}, "sites": [["Na", "2a", 0, 0, 0], ["Na", "4g", 0, 0.3282, 0], ["Bi", "4h", 0, 0.1659, 0.5], ["Pu", "2d", 0, 0.5, 0.5], ["Te", "4i", 0.2466, 0, 0.7387], ["Te", "8j", 0.2445, 0.3335, 0.7359]]}}, "notes_on_the_results": {"notes": ["Another state ties with parallel spins, which are shown by convention.", "Through its 6 Te, each Na shares edges with 6 Na, 4 Bi and 2 Pu, and corners with 4 Bi and 2 Pu. Through its 6 Te, Bi shares edges with 6 Na, 3 Bi and 3 Pu, and corners with 6 Na. Through its 6 Te, Pu shares edges with 6 Na and 6 Bi, and corners with 6 Na.", "The magnetic order is undecided, since the lowest states are too close to rank with confidence.", "The magnetic order is in doubt, since the runs that ranked the orders may have filled the orbitals differently.", "The band gap is indirect, from a point near k = (0.28, 0, −0.11) to the zone-boundary point k = (0.5, 0.5, −0.5). Both edges of the gap belong to the majority spin. The least direct gap within one spin lies at the zone-boundary point k = (0.5, 0.5, 0). Here k is in the reciprocal axes of the conventional cell.", "Spin–orbit coupling changes the gap by at most a third, and on average narrows the direct gaps by under a third of the least one, so the bands are taken not to be inverted by it."]}, "run_times": {"relaxation_and_ground_state": ["The learned potential PET-OMat, first guess at the structure, which DFT may not use (12 atoms): 9 s on 4 vCPUs (Intel Xeon).", "r²SCAN+rVV10 single point (12 atoms, 3×3×3 k-mesh, spin-polarised): 4.9 min on 4 vCPUs (Intel Xeon).", "r²SCAN+rVV10 single point, 12 runs (spin-polarised): from 22 s (12 atoms, 60 k-points, light settings) to 22 min (24 atoms, 54 k-points) on 16 vCPUs, summing to 54 min.", "r²SCAN+rVV10 relaxation, 3 runs (spin-polarised): from 65 s (12 atoms, 60 k-points, 2 steps) to 7.2 min (24 atoms, 30 k-points, 2 steps) on 16 vCPUs, summing to 12 min.", "r²SCAN+rVV10 relaxation (24 atoms, 30 k-points, spin-polarised, 2 steps): 9.4 min on 32 vCPUs (Intel Xeon).", "r²SCAN+rVV10 single point with band energies, 4 runs (12 atoms, spin-polarised): from 87 s (108 k-points, bands at 36 k-points) to 3.9 min (108 k-points, bands at 97 k-points) on 16 vCPUs, summing to 10 min.", "r²SCAN+rVV10+SOC single point with band energies, 2 runs (12 atoms, 36 k-points): 5.5 min (bands at 12 k-points) and 17 min (with a search for the band edges over many further k-points) on 16 vCPUs (Intel Xeon).", "Together these used 32 vCPU-hours."]}}